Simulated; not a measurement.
{"film": "amorphous In–Ga–Zn oxide (In:Ga:Zn = 3:2:1)", "defect": "none", "method": "Plane-wave PAW DFT in VASP 6.6.1, with the potentials In_d, Ga_d_GW, Zn, O and H, at 450 eV, in a periodic amorphous cell of about 72 metal atoms, made self-consistent at the one k-point (¼, ¼, ¼). Each run begins with a rough one in PBEsol, which in a charged cell gives a BRMIX warning, as it starts from neutral atoms. Every run is a single point at a structure that r²SCAN relaxed in our DFT code, in a cell that a learned potential had quenched. r²SCAN and LAK are meta-GGAs, and HSE06 is a screened hybrid. A shift is a core electron's binding energy, as XPS sees it, less its element's mean in the perfect cell. An initial-state shift has no hole, and is that of the depth of r²SCAN's 1s level, for the metals too. A shift with the hole comes from the cost in total energy of taking an electron from one atom's O 1s, In 3d, Ga 2p or Zn 2p shell and out of the cell, while the valence electrons relax, without spin, and the atoms and the other core electrons are held. That cost less the 1s level's depth is set against its mean over eight O, or two atoms of that metal, drawn at random from the perfect cell, and the difference is added to the initial-state shift. So a cell's drawn atoms of one element have the same mean shift in every method, and the methods' agreement on the metals is partly by construction. The crystals were relaxed in r²SCAN in VASP, and then run likewise. In, Ga and Zn count as bonded to O within 2.65, 2.35 and 2.5 Å, and to H within 2.45, 2.2 and 2.25, and H to O within 1.3.", "film's_making": "The film is modelled by 8 cubic, periodic and stoichiometric cells of 174 atoms, with no surface and no hydrogen of their own. A learned potential cooled each from a melt, at 10 K/ps from 1,900 to 700 K, at no pressure. r²SCAN relaxed the cells to zero pressure, though a cube keeps a shear stress of about 1 GPa, and aged them: it put a vacancy (neutral, and +2) or a proton at each O, or a hydride beside each metal atom, relaxed, undid that and relaxed again, and kept any form that was over 0.04 eV lower with no O–O or metal–metal bond. A wider search can still find lower ones. A sputtered or ALD film isn't made so, and its structure may differ.", "known_errors": "An initial-state shift can have the wrong sign beside a defect: in our first 450 or so defects, r²SCAN's hole added 0.4 to 1.0 eV at a hydroxyl, and took 0.3 to 1.0 eV from a metal with trapped electrons, 0.2 ± 0.1 from a hydride's metal and 0.1 ± 0.2 from an O beside a vacancy. Beside a charged defect that was alone, with no free carriers, the shifts would be roughly 0.2 eV higher for each positive charge and lower for each negative one, which can be 100% of them, and that isn't added. The few drawn atoms leave the zero of the shifts with a hole unsure by about 0.04 eV, or 8% of a shift of 0.5 eV. In five defects' cells, a cutoff of 600 eV or four k-points moved r²SCAN's shifts by at most 0.01 eV, or 2% of their mean size. Between gases, such shifts were within about 5% of those of PySCF with all electrons, though each metal had only two or three gases. No larger cell was tried, and no second code has repeated a film.", "lab_check": "Against hydroxyls' measured O 1s shifts in eight crystalline hydroxides and oxyhydroxides, r²SCAN's were 14% (0.16 eV) off on average, mostly too small, which passes our bar of 25%. LAK's and HSE06's were 12% off. In amorphous InGaZnO₄, ZnGa₂O₄ and ZnAl₂O₄, seven separations of O 1s from a metal's line, less the same in that metal's own oxide, were 92% (0.23 eV) off in r²SCAN, which misses that bar, though the sources themselves scatter by 0.1 to 0.3 eV. The shifts of metal–metal bonds in GaSe and InSe had the right sign and were 33% too small, but are too few for a test. No shift at a vacancy or a hydride was checked.", "series": "XPS shifts: perfect cells of amorphous In–Ga–Zn oxide (In:Ga:Zn = 3:2:1)", "cell": {"name": "cell 7", "atoms": "In36 Ga24 Zn12 O102", "side_Å": 13.07, "film's_density_g/cm³": 6.15}, "atoms": [{"line": "In 3d of atom 8", "neighbours": "O at 2.14, 2.18, 2.20, 2.21, 2.27 and 2.27 Å; nearest metal Ga at 2.99 Å", "initial-state_shift_in_r²SCAN_eV": -0.24, "shift_with_the_hole_eV": {"r²SCAN": -0.23, "LAK": -0.24, "HSE06": -0.25}}, {"line": "In 3d of atom 20", "neighbours": "O at 2.04, 2.10, 2.21, 2.21 and 2.27 Å; nearest metal Ga at 3.01 Å", "initial-state_shift_in_r²SCAN_eV": 0.48, "shift_with_the_hole_eV": {"r²SCAN": 0.47, "LAK": 0.48, "HSE06": 0.49}}, {"line": "Ga 2p of atom 37", "neighbours": "O at 1.82, 1.83, 1.85 and 1.92 Å; nearest metal Ga at 2.84 Å", "initial-state_shift_in_r²SCAN_eV": 0.17, "shift_with_the_hole_eV": {"r²SCAN": 0.14, "LAK": 0.14, "HSE06": 0.15}}, {"line": "Ga 2p of atom 51", "neighbours": "O at 1.81, 1.83, 1.84 and 1.90 Å; nearest metal Zn at 3.00 Å", "initial-state_shift_in_r²SCAN_eV": 0.18, "shift_with_the_hole_eV": {"r²SCAN": 0.21, "LAK": 0.21, "HSE06": 0.21}}, {"line": "Zn 2p of atom 62", "neighbours": "O at 1.93, 1.95, 2.00 and 2.02 Å; nearest metal Ga at 3.14 Å", "initial-state_shift_in_r²SCAN_eV": 0.29, "shift_with_the_hole_eV": {"r²SCAN": 0.32, "LAK": 0.31, "HSE06": 0.33}}, {"line": "Zn 2p of atom 71", "neighbours": "O at 1.93, 1.98, 1.99 and 2.02 Å; nearest metal In at 2.93 Å", "initial-state_shift_in_r²SCAN_eV": 0.25, "shift_with_the_hole_eV": {"r²SCAN": 0.23, "LAK": 0.24, "HSE06": 0.22}}, {"line": "O 1s of atom 77", "neighbours_(and_how_many_O_each_metal_has)": "Ga at 1.83 Å (5 O), In at 2.07 Å (5 O), In at 2.13 Å (6 O)", "initial-state_shift_in_r²SCAN_eV": 0.11, "shift_with_the_hole_eV": {"r²SCAN": 0.15, "LAK": 0.14, "HSE06": 0.16}}, {"line": "O 1s of atom 97", "neighbours_(and_how_many_O_each_metal_has)": "Ga at 1.93 Å (5 O), Ga at 1.95 Å (5 O), In at 2.27 Å (6 O), In at 2.47 Å (6 O)", "initial-state_shift_in_r²SCAN_eV": 0.15, "shift_with_the_hole_eV": {"r²SCAN": 0.08, "LAK": 0.08, "HSE06": 0.08}}, {"line": "O 1s of atom 102", "neighbours_(and_how_many_O_each_metal_has)": "Ga at 1.91 Å (5 O), In at 2.12 Å (6 O), In at 2.22 Å (6 O), In at 2.45 Å (6 O)", "initial-state_shift_in_r²SCAN_eV": -0.12, "shift_with_the_hole_eV": {"r²SCAN": -0.17, "LAK": -0.18, "HSE06": -0.17}}, {"line": "O 1s of atom 110", "neighbours_(and_how_many_O_each_metal_has)": "Ga at 1.87 Å (5 O), In at 2.11 Å (6 O), In at 2.12 Å (6 O)", "initial-state_shift_in_r²SCAN_eV": -0.39, "shift_with_the_hole_eV": {"r²SCAN": -0.28, "LAK": -0.27, "HSE06": -0.29}}, {"line": "O 1s of atom 133", "neighbours_(and_how_many_O_each_metal_has)": "Ga at 1.82 Å (4 O), In at 2.11 Å (6 O), In at 2.22 Å (6 O)", "initial-state_shift_in_r²SCAN_eV": 0.08, "shift_with_the_hole_eV": {"r²SCAN": 0.12, "LAK": 0.15, "HSE06": 0.12}}, {"line": "O 1s of atom 138", "neighbours_(and_how_many_O_each_metal_has)": "Ga at 1.84 Å (4 O), Ga at 2.00 Å (5 O), Zn at 2.05 Å (4 O), Zn at 2.18 Å (5 O)", "initial-state_shift_in_r²SCAN_eV": -0.07, "shift_with_the_hole_eV": {"r²SCAN": 0.09, "LAK": 0.05, "HSE06": 0.06}}, {"line": "O 1s of atom 147", "neighbours_(and_how_many_O_each_metal_has)": "Zn at 2.00 Å (4 O), In at 2.08 Å (5 O), In at 2.23 Å (6 O), In at 2.27 Å (6 O)", "initial-state_shift_in_r²SCAN_eV": 0.34, "shift_with_the_hole_eV": {"r²SCAN": 0.17, "LAK": 0.16, "HSE06": 0.17}}, {"line": "O 1s of atom 166", "neighbours_(and_how_many_O_each_metal_has)": "Ga at 1.91 Å (4 O), Zn at 2.02 Å (4 O), In at 2.16 Å (6 O), In at 2.37 Å (6 O)", "initial-state_shift_in_r²SCAN_eV": 0.53, "shift_with_the_hole_eV": {"r²SCAN": 0.47, "LAK": 0.48, "HSE06": 0.49}}], "initial-state_shifts_of_all_its_atoms_in_r²SCAN_eV": {"In": {"atoms": 36, "standard_deviation": 0.31, "least": -0.82, "most": 0.49, "mean_by_neighbours,_where_three_or_more_have_them": {"the 13 with 5 O": 0.17, "the 22 with 6 O": -0.11}}, "Ga": {"atoms": 24, "standard_deviation": 0.25, "least": -0.46, "most": 0.48, "mean_by_neighbours,_where_three_or_more_have_them": {"the 14 with 4 O": 0.05, "the 10 with 5 O": -0.08}}, "Zn": {"atoms": 12, "standard_deviation": 0.35, "least": -0.58, "most": 0.66, "mean_by_neighbours,_where_three_or_more_have_them": {"the 10 with 4 O": 0.1}}, "O": {"atoms": 102, "standard_deviation": 0.34, "least": -0.92, "most": 0.69, "mean_by_neighbours,_where_three_or_more_have_them": {"the 5 with Ga2Zn": 0.12, "the 20 with In2Ga": -0.21, "the 8 with In2Ga2": 0.24, "the 10 with In2GaZn": 0.16, "the 3 with In2Zn": -0.16, "the 3 with In2Zn2": 0.02, "the 3 with In3": -0.14, "the 11 with In3Ga": 0.03, "the 5 with In3Zn": -0.04, "the 8 with In4": 0.1, "the 8 with InGa2": 0.13, "the 11 with InGaZn": -0.14}}}, "mean_binding_energy_of_O_1s_less_a_metal_line's,_less_the_same_in_its_crystalline_oxide_eV": {"In 3d, against In₂O₃": {"r²SCAN": 0.01, "LAK": 0.0, "HSE06": -0.02}, "Ga 2p, against β-Ga₂O₃": {"r²SCAN": -0.34, "LAK": -0.32, "HSE06": -0.35}, "Zn 2p, against ZnO": {"r²SCAN": -0.25, "LAK": -0.22, "HSE06": -0.21}}, "mean_seconds_for_one_hole_on_16_vCPUs,_with_the_last_two_starting_from_r²SCAN's_orbitals": {"the start in PBEsol": 281, "r²SCAN": 422, "LAK": 506, "HSE06": 2985}, "run_times": ["r²SCAN ground state, with core levels and field gradients, in VASP (174 atoms): 1,096 s on 16 vCPUs (Intel Xeon).", "single points with a core hole in r²SCAN, then LAK, then HSE06, in VASP, 14 runs (174 atoms): 3,431 to 5,194 s each on 16 vCPUs (AMD EPYC, Intel Xeon).", "LAK ground state, with core levels and field gradients, in VASP (174 atoms): 807 s on 16 vCPUs (Intel Xeon).", "HSE06 ground state, with core levels and field gradients, in VASP (174 atoms): 3,089 s on 16 vCPUs (Intel Xeon)."]}